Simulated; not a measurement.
{"formula": "RbTl2MnCl5", "space_group": "I4/mcm", "property": "magnetocrystalline anisotropy and orbital moments", "method": {"name": "r²SCAN with spin–orbit coupling, in the projected form, by second variation", "program": "dft", "known_error": "On insulators with first-row d³ or high-spin d⁵ ions in our tests, it missed the measured anisotropy by up to 0.35 meV per magnetic atom. On eight of those in the DFT code, second variation missed by up to 0.13 meV, which was half of that crystal's measured value, and gave the wrong sign for one with a tiny anisotropy. r²SCAN has no unique form for spins that can tilt. On 60 random magnets with small cells, in the DFT code but with older PAW data and coarser k-meshes, the spin–orbit part in its multicollinear form, which we trust less, differed from the projected form's by a median of 21%, and had the other sign for 6. In the projected form, second variation came within 10% of self-consistent runs for 56 of the 58 of those that had both."}, "notes": ["With so heavy an element, second variation can be a third off a self-consistent result.", "The anisotropy is for 0 K, and includes the dipolar energy. We haven't tested the orbital moments against measurements.", "An element's sites are numbered as they come in the structure.", "The remaining notes are on the crystal's structure and ground state.", "In our tests on five chlorides and bromides, the gap in r²SCAN with a U was up to 1.5 eV too narrow.", "With spin–orbit coupling a gap in r²SCAN+U+rVV10 is usually too narrow, so it needn't be nearer the real one than the gap without.", "r²SCAN+U+rVV10 can choose the wrong magnetic order, or give one to a crystal that really has none."], "caution": "Some of these results are doubtful; see the notes after them.", "values": {"anisotropy_constant_MJ_per_m3": 0.02, "anisotropy_energy_meV_per_magnetic_atom": 0.032, "easy_axis": "c", "direction_is_clear_of_the_known_error": false, "orbital_moments_μB": {"spins along c": {"Mn": 0.005}, "spins along a": {"Mn": 0.006}}}, "structure": {"cell": {"a": 8.273, "c": 14.864}, "sites": [["Rb", "4a", 0, 0, 0.25], ["Tl", "8h", 0.1558, 0.6558, 0], ["Mn", "4b", 0, 0.5, 0.25], ["Cl", "4c", 0, 0, 0], ["Cl", "16l", 0.1587, 0.6587, 0.3477]], "relaxed_in": "r²SCAN+U+rVV10 (U = 1.7 eV on Mn)", "starting_structure": "a calculated one from the Alexandria database"}, "ground_state": {"method": "r²SCAN+U+rVV10", "program": "dft", "energy_above_hull_meV_per_atom": 19, "magnetic_order": "antiferromagnetic"}, "notes_on_the_results": {"notes": ["In the calculated order, spins are opposed in all of the Mn–Mn pairs at 5.85 Å and in all at 7.43 Å. The real crystal's pattern can be another.", "Spin–orbit coupling is added to the collinear state by second variation. In r²SCAN the spin moments within atomic spheres are Mn ±4.25, Cl2 ±0.04 μB. This calculation leaves out the U, so its moments and gap differ from the ground state's. Without spin–orbit coupling, and on a rough k-mesh, the gap is about 3.4 eV.", "The easy axis comes out as c. Spins at right angles to it, along a, cost 0.0321 meV per magnetic atom more, so K = 0.0202 MJ/m³. K is less than semilocal functionals usually miss by in an insulator, so which direction is easier isn't settled.", "In meV per magnetic atom, the energy along a less that along c is made of +0.0221 from spin–orbit coupling in second variation and +0.0099 from the dipolar fields between the atoms (without a sample's shape). Half the change in each element's spin–orbit energy is Rb +0.0001, Tl +0.0166, Mn +0.0178, Cl −0.0119. That splits what two elements cause together equally between them, and would add up to the first part if second order were exact.", "Orbital moments are means over a site's atoms, projected on orthogonalised (Löwdin) atomic orbitals, in second variation, and positive where parallel to the atom's spin.", "The dipolar part is summed over the spin density of the run without spin–orbit coupling. It leaves out each atom's field on itself, taking an atom to be all the points that lie nearest to it. With touching spheres as the atoms, it would be +0.0072 meV per magnetic atom, in place of +0.0099.", "In its projected form, r²SCAN sees the spin density only along the direction that is being tested, so a tilt of the spins away from that direction has no exchange field.", "The finest k-mesh has 128 points, with a smearing of 0.05 eV. The directions are compared by their free energies at that smearing. The PAW data and the cutoff, of 528 eV, are the defaults of the DFT code."]}, "run_times": {"this_property": ["r²SCAN single point (18 atoms, 16 k-points, spin-polarised): 16 s on 4 vCPUs (Intel Xeon).", "NumPy and SciPy, dipolar sum over the spin density: 28 s on 4 vCPUs (Intel Xeon).", "r²SCAN single point with force-theorem magnetic anisotropy, continued from the converged state, 2 runs (18 atoms, 16 k-points, spin-polarised): 61 s and 1.9 min (128-point k-mesh for the non-self-consistent bands) on 4 vCPUs (Intel Xeon).", "Together these used 14 vCPU-minutes."]}}